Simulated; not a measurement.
{"formula": "La8Mg", "space_group": "I4/mmm", "property": "orbital make-up of the electronic states", "method": {"name": "r²SCAN, with Löwdin's projections of the states", "program": "our DFT code", "known_error": "In our tests on 61 crystals, our DFT code and VASP agreed within 0.05 eV on a centre and 1 point on a share nine times in ten, but another choice of orbitals often changes a share by 10 to 60% of itself, and typically moves a centre by 0.1 eV, or by 0.3 for an early metal's d and 0.7 for a metal's p."}, "notes": ["Our DFT code projects the states on free atoms' orbitals, made orthogonal by Löwdin's method, and our own script averages over energy, so counts and shares are approximate.", "A shell's centre is the mean energy of the middle 80% of its filled states, over all its element's atoms, and its marks are the means around their 10% and 90% points. Its count includes its share of the bonds, so a formally empty shell has one too.", "Energies are from the Fermi level, and states are counted down to −12 eV, or −17 for La 5d. A shell may have gaps between its marks, so its centre is a mean and needn't be a level. Weight in a distant band can pull a mark far out, and the centre too.", "Densities of states are of both spins, and are converged to about 5%, except beside narrow peaks and in dips. Those at the Fermi level are averaged over about 0.1 eV, so beside a steep edge they take in its tail.", "The rest of the states lies in shells that aren't named, such as most elements' outer s, or in no orbital, as between the atoms. Most metals' empty p shells aren't projected on, so their neighbours' counts and shares take in part of that weight.", "The d shell of La is wide enough to take in part of the neighbours' states, so its weight in the filled states and at the Fermi level can be too high.", "The f shell of La is empty in the free atom, so its count is mixed in from other states, and its weight in the filled states and at the Fermi level depends much on the projection."], "values": {"filled_shells": {"La 5d": {"electrons_per_atom": 2.4, "centre_eV": -0.9, "lower_mark_eV": -1.8, "upper_mark_eV": -0.2}, "La 4f": {"electrons_per_atom": 0.1, "centre_eV": -0.56, "lower_mark_eV": -1.3, "upper_mark_eV": -0.1}}, "states_at_the_fermi_level_per_eV_per_atom": 1.36, "mean_states_per_eV_per_atom_in_ranges_from_the_fermi_level": {"−1.5 to 0 eV": 1.48, "−0.3 to 0 eV": 1.47, "0 to 0.3 eV": 1.43, "0 to 1.5 eV": 1.63}, "shares_at_the_fermi_level_percent": {"La 5d": 81, "La 4f": 8, "the rest": 10}, "states_at_the_fermi_level_per_eV_per_atom_of_its_element": {"La 5d": 1.25, "La 4f": 0.13}}, "structure": {"cell": {"a": 11.113, "c": 5.178}, "sites": [["La", "8h", 0.3303, 0.3303, 0], ["La", "8i", 0.3213, 0, 0], ["Mg", "2a", 0, 0, 0]], "relaxed_in": "r²SCAN", "starting_structure": "a calculated one from the Alexandria database"}, "ground_state": {"method": "r²SCAN", "program": "our DFT code", "energy_above_hull_meV_per_atom": 39, "magnetic_order": "none"}, "notes_on_the_results": {"notes": ["Within 1.5 eV of the Fermi level the density of states, per eV and atom and averaged over about 0.1 eV, is highest (2.17) at +1.10 eV. Within 1.5 eV of the Fermi level it is lowest (1.17) at −0.35 eV.", "The remaining notes are on the crystal's structure and ground state.", "Another structure of this formula, one from Alexandria in space group I4/mmm too but with its atoms arranged differently, lies 14 meV per atom below the crystal."]}, "run_times": {"this_property": ["Our DFT code, r²SCAN single point with density of states (9 atoms, 8×8×8 k-mesh, 14×14×14 k-mesh for the density of states): 60 s on 16 vCPUs (AMD EPYC)."]}}